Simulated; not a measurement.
{"formula": "FeBrCl2", "space_group": "Imma", "property": "refractive index and optical absorption", "method": {"name": "r²SCAN+U+rVV10 by independent particles, moved to HSE06's gap, without excitons, local fields, phonons or spin–orbit coupling", "program": "dft", "known_error": "We have no test on magnets, and in our tests on 54 other crystals with direct gaps over 1.2 eV, it missed the refractive index measured below the gap by 3% on average."}, "notes": ["In a magnet one shift for all transitions is crude, and those within an ion's own shell, which colour many such crystals, are missing. Its magnetic order, with its orbitals, has less symmetry than the given structure, and so adds to any difference between polarisations. Domains, or warmth, would average that part out. Local fields would lower the index and the absorption most for light polarised perpendicular to its chains.", "The onsets share the error of HSE06's gap. In our tests on 44 magnetic insulators of 3d metals, HSE06 missed the measured gap, mostly an edge of absorption, by 0.7 eV on average, and was usually too wide.", "The remaining notes are on the crystal's structure and ground state.", "In our tests on five chlorides and bromides, the gap in r²SCAN with a U was up to 1.5 eV too narrow.", "r²SCAN+U+rVV10 can choose the wrong magnetic order, or give one to a crystal that really has none."], "caution": "Some of these results are doubtful; see the notes after them.", "structure": {"cell": {"a": 6.686, "b": 10.129, "c": 6.138}, "sites": [["Fe", "4e", 0, 0.25, 0.1548], ["Br", "4e", 0, 0.25, 0.7804], ["Cl", "8g", 0.25, 0.0935, 0.25]], "relaxed_in": "r²SCAN+U+rVV10 (U = 2.5 eV on Fe)", "starting_structure": "a calculated one from the Alexandria database"}, "values": {"refractive_index_at_long_wavelengths": 2.13, "electronic_permittivity": 4.55, "refractive_index_at_589_nm": 2.17, "refractive_index_at_589_nm_by_polarisation": {"along a": 2.81, "along b": 2.01, "along c": 1.96}, "birefringence_at_long_wavelengths": 0.374, "birefringence_at_589_nm": 0.866, "abbe_number": null, "onset_of_direct_absorption_at_1_per_μm_eV": 1.76, "onset_above_band_gap_eV": 0.0, "onset_of_direct_absorption_at_10_per_μm_eV": 1.96, "direct_absorption_at_589_nm_per_μm": 11, "efficiency_of_an_ideal_solar_cell_0.5_μm_thick_by_direct_absorption_percent": 27.7}, "ground_state": {"method": "r²SCAN+U+rVV10", "program": "dft", "energy_above_hull_meV_per_atom": 67, "magnetic_order": "antiferromagnetic"}, "notes_on_the_results": {"notes": ["Every transition is moved up by 0.76 eV, which makes the least direct gap 1.76 eV, as in HSE06. That is also its band gap.", "The transition across r²SCAN+U+rVV10's least direct gap is weak: its Kane energy 2|p|²/m is 0.22 eV, as a mean over polarisations (0.00 along a, 0.00 along b and 0.65 along c). No transition at that point up to 3.0 eV higher has a mean Kane energy of 1 eV.", "Some polarisation reaches 1 per μm at 1.76 eV, and at 2.79 eV all of them do, a spread of 1.03 eV. By axis, it is first reached at 2.00 eV along a, 2.79 eV along b and 1.76 eV along c.", "Up to 9 eV, the mean ε₂, smoothed by 0.1 eV, has peaks of 2.9 at 2.4 eV, 3.5 at 3.3 eV, 2.9 at 5.2 eV and 2.3 at 6.5 eV.", "Light of 589 nm lies above the direct gap, so the index there is the real part of a complex one, which we haven't tested and which can change fast with the wavelength. The mean index doesn't rise from 656 nm to 486, where it is 2.61 and 1.89, so it has no Abbe number.", "Sunlight (AM1.5G) offers 20.6 mA/cm² above the band gap of 1.76 eV, of which a film 500 nm thick on a mirror, with no reflection at its front, absorbs 20.5. With only the radiative loss of a perfect absorber with that gap, a film's efficiency would be 27.7%.", "The order of its spins splits polarisations that the given structure makes alike, so the spread of the onsets is unsure, and the birefringence may owe something to that order.", "The remaining notes are on the crystal's structure and ground state.", "The crystal's relaxation moved far from the starting structure.", "The crystal's relaxation began in space group C2/c with 8 atoms in the primitive cell, and ended within 0.03 Å of the higher symmetry of space group Imma.", "In its magnetic order, a distortion strains the crystal by up to 0.3%, which is averaged out in the structure that is given."]}, "run_times": {"this_property": ["HSE06 single point with band energies (16 atoms, 18 k-points, bands at 6 k-points, spin-polarised): 80 s on 16 vCPUs (Intel Xeon).", "r²SCAN+U+rVV10 single point with independent-particle optics (16 atoms, 108 k-points, 170 bands, k·p interpolation between the k-points, spin-polarised): 2.9 min on 16 vCPUs (Intel Xeon).", "r²SCAN+U+rVV10 single point with independent-particle optics (16 atoms, 108 k-points, 1 k-point for the optics, 45 empty bands, spin-polarised): 2.8 min on 16 vCPUs (Intel Xeon).", "Together these used 1.9 vCPU-hours."]}}